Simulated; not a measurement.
{"formula": "CaLa2Bi2", "space_group": "P4/mbm", "property": "relaxed structure and formation energy", "method": {"name": "r²SCAN+rVV10", "program": "our DFT code"}, "notes": ["A learned potential took the relaxation's first steps, and DFT finished it. No distortion of lower symmetry was looked for, except any that an order of spins or orbitals brings, so the crystal may be unstable against one.", "The values with spin–orbit coupling rest on a further run, with no atom moved. All the others leave it out. In our tests on six compounds, our DFT code and VASP differed by 0.01 eV per atom on average in the coupling's effect on the formation energy.", "The hull is built from a list of measured and predicted phases of these elements, in the same method. Most of those were relaxed by a learned potential and then loosely by DFT, which in a few left the potential's cell as it was.", "Without spin–orbit coupling, which lowers free atoms of Tl, Pb, Bi and Po, the cohesive energy is too high.", "The states at the Fermi level are averaged over about 0.1 eV.", "The formation energy is relative to fcc Ca, double hcp La and rhombohedral Bi.", "Our list of phases has no other structure of this formula, so none was compared."], "values": {"formation_energy_eV_per_atom": -1.083, "energy_above_hull_meV_per_atom": 5, "cohesive_energy_eV_per_atom": 4.24, "band_gap_eV": 0.0, "states_at_fermi_level_per_eV_per_atom": 0.29, "unenhanced_sommerfeld_coefficient_mJ_per_K2_per_mol_of_atoms": 0.68, "density_g_per_cm3": 7.24, "volume_Å3_per_atom": 33.77, "magnetic_order": "none", "formation_energy_with_spin_orbit_eV_per_atom": -1.066, "band_gap_with_spin_orbit_eV": 0.0, "states_at_fermi_level_with_spin_orbit_per_eV_per_atom": 0.29, "dimensions_of_bonding": 3, "is_polar": false, "nearest_neighbours_Å": {"La–Bi": 3.28, "Ca–Bi": 3.29}, "neighbours": {"Ca": "4 Bi at 3.29 Å and 8 La at 3.98 Å", "La": "6 Bi (2 at 3.28 and 4 at 3.47 Å), 1 La at 3.75 Å and 4 Ca at 3.98 Å", "Bi": "6 La (2 at 3.28 and 4 at 3.47 Å) and 2 Ca at 3.29 Å"}, "shortest_distances_of_other_pairs_Å": {"Bi–Bi": 3.75}, "lowest_mixture_of_other_formulas": [{"formula": "La2Bi", "space_group": "I4/mmm", "share_of_atoms": 0.36, "formation_energy_eV_per_atom": -0.93, "structure_is_from": "the Materials Project"}, {"formula": "Ca5Bi3", "space_group": "Pnma", "share_of_atoms": 0.32, "formation_energy_eV_per_atom": -1.048, "structure_is_from": "the Materials Project"}, {"formula": "LaBi", "space_group": "Fm-3m", "share_of_atoms": 0.32, "formation_energy_eV_per_atom": -1.305, "structure_is_from": "the Materials Project"}], "energy_above_that_mixture_meV_per_atom": 5}, "structure": {"cell": {"a": 8.683, "c": 4.479}, "sites": [["Ca", "2a", 0, 0, 0], ["La", "4h", 0.1527, 0.6527, 0.5], ["Bi", "4g", 0.3474, 0.8474, 0]], "relaxed_in": "r²SCAN+rVV10", "before_relaxation": {"source": "a calculated one from the Open Quantum Materials Database", "space_group": "P4/mbm", "cell": {"a": 8.722, "c": 4.481}, "sites": [["Ca", "2a", 0, 0, 0], ["La", "4h", 0.1538, 0.6538, 0.5], ["Bi", "4g", 0.3492, 0.8492, 0]]}}, "notes_on_the_results": {"notes": ["The relaxed crystal is itself among the listed phases, one from OQMD.", "No lower state came from starting with parallel spins.", "It has no gap, as the valence and conduction bands overlap, by at least 0.41 eV.", "With spin–orbit coupling it has no gap, as the valence and conduction bands overlap by at least 0.38 eV. Without it there is none, as they overlap by at least 0.41 eV. The two overlaps come from different k-points, so a change in them needn't all be the coupling's."], "on_the_method": {"known_error": "On compounds with a large volume per atom in our tests, it missed measured formation enthalpies by 0.06 eV per atom and volumes by 1.7% on average. Its competing phases and elements may have used any of our builds. Put on one zero, their energies agreed within 0.13 meV per atom in nine of ten, but about one magnetic run in fifty ended in another state."}}, "run_times": {"relaxation_and_ground_state": ["The learned potential PET-MAD, first guess at the structure, which DFT may not use (10 atoms): 13 s on 4 vCPUs (Intel Xeon).", "Our DFT code, r²SCAN+rVV10 single point, 5 runs (10 atoms): from 12 s (90 k-points, light settings) to 24 s (252 k-points) on 4 vCPUs (AMD EPYC), summing to 92 s.", "Our DFT code, r²SCAN+rVV10 relaxation (10 atoms, 108 k-points, 6 steps): 12 s on 16 vCPUs (AMD EPYC).", "Our DFT code, r²SCAN+rVV10 single point with band energies, 2 runs (10 atoms, 160 k-points): 12 s (bands at 93 k-points) and 19 s (bands at 244 k-points) on 16 vCPUs (AMD EPYC).", "Our DFT code, r²SCAN+rVV10 single point with band energies, 2 runs (10 atoms, 160 k-points): 20 s (bands at 19 k-points) and 22 s (bands at 11 k-points) on 4 vCPUs (AMD EPYC).", "Our DFT code, r²SCAN+rVV10 single point with density of states (10 atoms, 64 k-points, 512-point k-mesh for the density of states): 12 s on 16 vCPUs (AMD EPYC).", "Our DFT code, r²SCAN+rVV10+SOC single point with density of states (10 atoms, 64 k-points, 512-point k-mesh for the density of states): 27 s on 16 vCPUs (AMD EPYC).", "Our DFT code, r²SCAN+rVV10+SOC single point with band energies (10 atoms, 64 k-points, bands at 11 k-points): 20 s on 16 vCPUs (AMD EPYC).", "Together these used 37 vCPU-minutes."]}}